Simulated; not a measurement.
{"formula": "SrGa2Si2", "space_group": "P-3m1", "property": "relaxed structure and formation energy", "method": {"name": "r²SCAN", "program": "dft", "known_error": "On alloys and other crystals with few anions or none in our tests, it missed measured formation enthalpies by 0.05 eV per atom and volumes by 1.5% on average. Its competing phases and elements may have used any of our builds. Put on one zero, their energies agreed within 0.13 meV per atom in nine of ten, but about one magnetic run in fifty ended in another state."}, "notes": ["A learned potential took the relaxation's first steps, and DFT finished it. No distortion of lower symmetry was looked for, except any that an order of spins or orbitals brings, so the crystal may be unstable against one.", "The hull is built from a list of measured and predicted phases of these elements, in the same method. Most of those were relaxed by a learned potential and then loosely by DFT, which in a few left the potential's cell as it was.", "The states at the Fermi level are averaged over about 0.1 eV.", "The formation energy is relative to fcc Sr (ferromagnetic in r²SCAN, unlike the real metal; the moments lower that metal by about 8 meV per Sr atom), α-Ga and diamond Si.", "Our list of phases has no other structure of this formula, so none was compared."], "values": {"formation_energy_eV_per_atom": -0.273, "energy_above_hull_meV_per_atom": 114, "cohesive_energy_eV_per_atom": 3.63, "band_gap_eV": 0.0, "states_at_fermi_level_per_eV_per_atom": 0.16, "unenhanced_sommerfeld_coefficient_mJ_per_K2_per_mol_of_atoms": 0.38, "density_g_per_cm3": 4.19, "volume_Å3_per_atom": 22.43, "magnetic_order": "none", "dimensions_of_bonding": 3, "is_polar": false, "nearest_neighbours_Å": {"Ga–Si": 2.49, "Sr–Si": 3.19}, "neighbours": {"Sr": "6 Si at 3.19 Å and 6 Ga at 3.60 Å", "Ga": "4 Si (3 at 2.49 and 1 at 2.65 Å), 3 Ga at 3.18 Å and 3 Sr at 3.60 Å", "Si": "4 Ga (3 at 2.49 and 1 at 2.65 Å) and 3 Sr at 3.19 Å"}, "lowest_mixture_of_other_formulas": [{"formula": "Sr2Ga3Si", "space_group": "Fmmm", "share_of_atoms": 0.48, "formation_energy_eV_per_atom": -0.607, "structure_is_from": "OQMD"}, {"formula": "Si", "share_of_atoms": 0.32}, {"formula": "SrGa4", "space_group": "I4/mmm", "share_of_atoms": 0.2, "formation_energy_eV_per_atom": -0.479, "structure_is_from": "the Materials Project"}], "energy_above_that_mixture_meV_per_atom": 114}, "structure": {"cell": {"a": 4.182, "c": 7.406}, "sites": [["Sr", "1a", 0, 0, 0], ["Ga", "2d", "1/3", "2/3", 0.3607], ["Si", "2d", "1/3", "2/3", 0.719]], "relaxed_in": "r²SCAN", "before_relaxation": {"source": "a calculated one from the Alexandria database", "space_group": "P-3m1", "cell": {"a": 4.218, "c": 7.407}, "sites": [["Sr", "1a", 0, 0, 0], ["Ga", "2d", "1/3", "2/3", 0.3609], ["Si", "2d", "1/3", "2/3", 0.7208]]}}, "notes_on_the_results": {"notes": ["The relaxed crystal is itself among the listed phases, one built by analogy with a form of SrAl₂Si₂.", "No moments survive from a start with parallel spins.", "It has no gap, as the valence and conduction bands overlap, by at least 0.63 eV."]}, "run_times": {"relaxation_and_ground_state": ["The learned potential PET-MAD, first guess at the structure, which DFT may not use (5 atoms): 12 s on 4 vCPUs (AMD EPYC).", "r²SCAN single point, 4 runs (5 atoms): from 6 s (108 k-points, spin-polarised) to 13 s (972 k-points) on 4 vCPUs, summing to 37 s.", "r²SCAN relaxation (5 atoms, 375 k-points, 5 steps): 16 s on 4 vCPUs (AMD EPYC).", "r²SCAN relaxation (5 atoms, 972 k-points, 4 steps): 6 s on 16 vCPUs (AMD EPYC).", "r²SCAN single point with band energies, 3 runs (5 atoms, 450 k-points): from 10 s (bands at 29 k-points) to 20 s (bands at 238 k-points) on 4 vCPUs, summing to 41 s.", "r²SCAN single point with band energies (5 atoms, 450 k-points, bands at 777 k-points): 8 s on 16 vCPUs (AMD EPYC).", "Together these used 11 vCPU-minutes."]}}